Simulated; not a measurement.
{"formula": "Na2CeBr6", "space_group": "P-31c", "property": "refractive index and optical absorption", "method": {"name": "r²SCAN+rVV10 by independent particles, moved to HSE06's gap, without excitons, local fields, phonons or spin–orbit coupling", "program": "dft", "known_error": "In our tests on 54 crystals with direct gaps over 1.2 eV, it missed the refractive index measured below the gap by 3% on average, while Abbe numbers were about a quarter too high, and absorption near the edge was often only half the measured."}, "notes": ["Local fields would lower the index and the absorption most for light polarised perpendicular to its layers. In our tests on four layered semiconductors, that index less the one within the layers was 0.2 to 0.6 too high, so a large birefringence may be half the real one, and a small one many times too small or of the wrong sign. r²SCAN+rVV10 misplaces the f levels of Ce, so the transitions from or to them are unreliable.", "The onsets share the error of HSE06's gap. In our three tests on gaps that end in an empty f level, HSE06 without spin–orbit coupling lay 0 to 1.1 eV above the measured optical gap.", "The remaining notes are on the crystal's structure and ground state.", "r²SCAN leaves the 4f electron of trivalent Ce at the Fermi level, which can make an insulator a metal. A partly filled 4f shell has several states in r²SCAN, and a calculation can end in one that is up to 0.1 eV per atom above the lowest.", "The gap of a halide in r²SCAN+rVV10 is typically 25 to 35% too narrow, by our tests."], "caution": "Some of these results are doubtful; see the notes after them.", "values": {"refractive_index_at_long_wavelengths": 1.9, "electronic_permittivity": 3.61, "refractive_index_at_589_nm": 2.02, "refractive_index_at_589_nm_by_polarisation": {"across c": 2.03, "along c": 2.01}, "birefringence_at_long_wavelengths": 0.019, "birefringence_at_589_nm": 0.023, "abbe_number": null, "onset_of_direct_absorption_at_1_per_μm_eV": 2.85, "onset_above_band_gap_eV": 0.19, "onset_of_direct_absorption_at_10_per_μm_eV": 2.92, "direct_absorption_at_589_nm_per_μm": 0, "efficiency_of_an_ideal_solar_cell_0.5_μm_thick_by_direct_absorption_percent": 6.3}, "structure": {"cell": {"a": 7.256, "c": 12.515}, "sites": [["Na", "2a", 0, 0, 0.25], ["Na", "2c", "1/3", "2/3", 0.25], ["Ce", "2d", "2/3", "1/3", 0.25], ["Br", "12i", 0.0171, 0.3492, 0.6235]], "relaxed_in": "r²SCAN+rVV10", "starting_structure": "a guess, made by putting other elements into another crystal's structure, and relaxing or resizing it with learned potentials"}, "ground_state": {"method": "r²SCAN+rVV10", "program": "dft", "energy_above_hull_meV_per_atom": 1, "magnetic_order": "none"}, "notes_on_the_results": {"notes": ["Every transition is moved up by 1.16 eV, which makes the least direct gap 2.66 eV, as in HSE06. That is also its band gap.", "The transition across r²SCAN+rVV10's least direct gap, at Γ, is forbidden or nearly so: its Kane energy 2|p|²/m is under 0.01 eV. No transition at that point up to 3.0 eV higher has a mean Kane energy of 1 eV.", "The polarisations' onsets lie close together: their spread, from where one reaches 1 per μm to where all do, is 0.01 eV.", "Up to 10 eV, the mean ε₂, smoothed by 0.1 eV, has peaks of 3.1 at 3.2 eV, 2.6 at 4.8 eV, 4.1 at 6.8 eV and 5.2 at 9.2 eV.", "The mean index rises by 0.1561 from 656 to 486 nm, for an Abbe number of 6.6, which doesn't count, since the crystal absorbs at or near those wavelengths.", "Sunlight (AM1.5G) offers 4.4 mA/cm² above the band gap of 2.66 eV, of which a film 500 nm thick on a mirror, with no reflection at its front, absorbs 2.9. With only the radiative loss of a perfect absorber with that gap, a film's efficiency would be 6.3%.", "Spin–orbit coupling, which is left out, narrows the least direct gap by 0.21 eV, and may move the onsets by as much.", "The remaining notes are on the crystal's structure and ground state.", "Its Ce comes out tetravalent, with no moment, which is doubtful in a compound without N, O, F or Cl: in our tests Ce was trivalent in all 30 such compounds that had a gap and a measured structure, though most of their formulas ask for that. So the real crystal, if it exists, may have moments on Ce, and then a narrower gap or none, whatever the method's usual error."]}, "run_times": {"this_property": ["HSE06 single point with band energies (18 atoms, 48 k-points, bands at 3 k-points): 2.3 min on 32 vCPUs (Intel Xeon).", "r²SCAN+rVV10 single point with independent-particle optics (18 atoms, 48 k-points, 195 bands, k·p interpolation between the k-points): 3.0 min on 4 vCPUs (Intel Xeon).", "r²SCAN+rVV10 single point with independent-particle optics (18 atoms, 48 k-points, 1 k-point for the optics, 54 empty bands): 2.2 min on 4 vCPUs (Intel Xeon).", "Together these used 94 vCPU-minutes."]}}